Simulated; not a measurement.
{"formula": "Cs2NaHoCl6", "space_group": "Fm-3m", "property": "shifts of the vibrations at Γ with pressure", "method": {"name": "harmonic modes at Γ, from force constants by displacements in r²SCAN+rVV10, in cells with 2% less and more volume, with the shape and atoms relaxed", "program": "Our DFT code, with our own scripts for the modes and their slopes", "known_error": "In our tests on 14 insulators without moments, half of 62 measured slopes, all under 10 cm⁻¹ per GPa, were met within 0.4, and nine in ten within 1.1."}, "notes": ["A Grüneisen parameter is −d ln ν/d ln V, and a slope is that times the frequency over the bulk modulus, both at zero pressure and 0 K.", "Under 50 cm⁻¹ neither a Grüneisen parameter nor a slope counts as a value, since a small error in the forces can change them much.", "In our tests, two codes' Grüneisen parameters differed by up to 0.15 for lines above 170 cm⁻¹, and mostly by up to 0.4 for those from 90 to 150, and none under 90 was compared. For a line near 90 cm⁻¹ that pressure softens fast, they were −5.9 and −4.4.", "Polar modes are taken at their transverse frequencies.", "Our tests of these vibrations against measurement had no crystal with a partly filled 4f shell in the core.", "The remaining notes are on the crystal's structure and ground state.", "Ho is calculated as trivalent, with its 4f electrons held in the core, so their moment and levels are left out. Its PAW file is pslibrary's, regenerated with an added f projector that was set by agreement with VASP.", "The gap in r²SCAN+rVV10 is usually too narrow, but the 4f levels that are left out, above all Pr's and Tb's, can really lie inside a wide gap, and make the real one narrower still."], "values": {"highest_mode_slope_cm-1_per_GPa": 13.2, "highest_mode_gruneisen_parameter": 1.1, "least_gruneisen_parameter_of_modes_from_50_cm-1": 0.3, "modes": [{"frequency_cm-1": 29, "symmetry": "T1g", "allowed_in": "neither Raman nor infrared", "gruneisen_parameter": null, "slope_cm-1_per_GPa": null, "kinetic_energy_and_motion": "Cl 100%; turns HoCl₆ groups"}, {"frequency_cm-1": 48, "symmetry": "T2g", "allowed_in": "Raman", "gruneisen_parameter": null, "slope_cm-1_per_GPa": null, "kinetic_energy_and_motion": "Cs 100%"}, {"frequency_cm-1": 56, "symmetry": "T1u", "allowed_in": "infrared", "gruneisen_parameter": 2.7, "slope_cm-1_per_GPa": 6.1, "kinetic_energy_and_motion": "Cs 60%, Ho 20%, Cl 17%"}, {"frequency_cm-1": 82, "symmetry": "T2u", "allowed_in": "neither Raman nor infrared", "gruneisen_parameter": 1.1, "slope_cm-1_per_GPa": 3.6, "kinetic_energy_and_motion": "Cl 100%; bends HoCl₆ groups"}, {"frequency_cm-1": 105, "symmetry": "T1u", "allowed_in": "infrared", "gruneisen_parameter": 0.3, "slope_cm-1_per_GPa": 1.2, "kinetic_energy_and_motion": "Cl 70%, Ho 24%; bends HoCl₆ groups"}, {"frequency_cm-1": 128, "symmetry": "T2g", "allowed_in": "Raman", "gruneisen_parameter": 0.9, "slope_cm-1_per_GPa": 4.7, "kinetic_energy_and_motion": "Cl 100%; bends HoCl₆ groups"}, {"frequency_cm-1": 186, "symmetry": "T1u", "allowed_in": "infrared", "gruneisen_parameter": 2.05, "slope_cm-1_per_GPa": 15.2, "kinetic_energy_and_motion": "Na 81%, Ho 18%"}, {"frequency_cm-1": 240, "symmetry": "Eg", "allowed_in": "Raman", "gruneisen_parameter": 1.48, "slope_cm-1_per_GPa": 14.3, "kinetic_energy_and_motion": "Cl 100%; stretches Ho–Cl antisymmetrically"}, {"frequency_cm-1": 262, "symmetry": "T1u", "allowed_in": "infrared", "gruneisen_parameter": 1.81, "slope_cm-1_per_GPa": 19.0, "kinetic_energy_and_motion": "Cl 80%; stretches Ho–Cl antisymmetrically"}, {"frequency_cm-1": 299, "symmetry": "A1g", "allowed_in": "Raman", "gruneisen_parameter": 1.1, "slope_cm-1_per_GPa": 13.2, "kinetic_energy_and_motion": "Cl 100%; stretches Ho–Cl symmetrically"}], "bulk_modulus_GPa": 25}, "structure": {"cell": {"a": 10.611}, "sites": [["Cs", "8c", 0.25, 0.25, 0.25], ["Na", "4a", 0, 0, 0], ["Ho", "4b", 0.5, 0.5, 0.5], ["Cl", "24e", 0.2548, 0, 0]], "relaxed_in": "r²SCAN+rVV10", "starting_structure": "a calculated one from the Materials Project"}, "ground_state": {"method": "r²SCAN+rVV10", "program": "our DFT code", "energy_above_hull_meV_per_atom": 0, "magnetic_order_without_4f_moments": "none"}, "notes_on_the_results": {"notes": ["A separate calculation of its harmonic spectrum, by frozen waves, found no imaginary mode at its own wavevectors."]}, "run_times": {"this_property": ["Our DFT code, r²SCAN+rVV10 relaxation in a fixed cell, 3 runs (10 atoms, 5×5×5 k-mesh): from 8 s (2 steps) to 9 s (3 steps) on 16 vCPUs (AMD EPYC), summing to 25 s.", "Our DFT code, r²SCAN+rVV10 finite-difference Γ-point phonons with their ground state, 3 runs (10 atoms, 3×3×3 k-mesh): 3.1 to 6.4 min each on 16 vCPUs (Intel Xeon), summing to 14 min.", "Together these used 3.9 vCPU-hours."]}}